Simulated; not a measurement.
{"formula": "Cu3VS4", "space_group": "P-43m", "property": "a calculation that gave no result", "of": "the optical frequencies, with the atoms that move in each", "method": {"name": "lattice dynamics at Γ, starting from the crystal as relaxed in r²SCAN-L", "program": "VASP 6.6.1", "in_general": "The harmonic frequencies at the zone centre of the primitive cell are calculated in the ground state's own method and magnetic order, for a metal or an insulator. They leave out the longitudinal shift, anharmonicity and the rest of the zone, so they can't show that a crystal is stable. Against 15 or more crystals' measurements, r²SCAN's and HSE06's highest frequency was typically 2 or 3% off, more if soft. Our DFT code gives the force constants, or VASP the forces on displaced atoms, from which our own scripts take them. The scripts impose the crystal's symmetry and the acoustic sum rule, and find the modes."}, "notes": ["Its times may leave out other runs that it had begun."], "structure": {"cell": {"a": 5.395}, "sites": [["Cu", "3c", 0, 0.5, 0.5], ["V", "1b", 0.5, 0.5, 0.5], ["S", "4e", 0.2633, 0.2633, 0.2633]], "relaxed_in": "r²SCAN-L", "starting_structure": "a measured one from the Crystallography Open Database"}, "notes_on_the_results": {"notes": ["The electrons did not reach self-consistency in VASP."]}, "run_times": {"this_calculation": ["VASP, r²SCAN-L forces in one displaced cell for Γ phonons, 7 runs (8 atoms, 128 k-points): 2.5 to 7.9 min each on 16 vCPUs, summing to 31 min.", "VASP, r²SCAN-L forces in one displaced cell for Γ phonons, with its SCF unconverged (8 atoms, 128 k-points): 14 min on 16 vCPUs (AMD EPYC).", "Together these used 12 vCPU-hours."]}}